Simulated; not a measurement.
{"formula": "Mn2Fe2NiIrGa2", "space_group": "P-4m2", "property": "Bader charges", "method": {"name": "r²SCAN, with Bader's analysis of the density", "program": "our DFT code", "known_error": "In our tests on over 100 crystals, our DFT code's and VASP's mean charges of an element differed by 0.01 e in the median, and by about 0.3 e at most, in perchlorates, where our DFT code's match a calculation with all the electrons."}, "notes": ["Sites are numbered by element in the order of the structure's list, and are given only where an element's atoms differ by 0.05 e or more.", "A Bader charge is not an oxidation state: in a salt it's usually smaller, and in an alloy it also counts how the atoms share the space.", "Our own script averages the atoms' charges, and gives any maximum of the density on a bond between two like atoms of a non-metal or metalloid to those atoms.", "Electrons between the atoms, as in an electride, count as an atom's unless the density has a maximum there.", "The values leave out spin–orbit coupling.", "The remaining notes are on the crystal's structure and ground state.", "r²SCAN puts the magnetic metals Cr, Fe and Co too low in energy beside many of their compounds, so one that has been made can seem unstable, most of all where that element is among its competing phases.", "r²SCAN can give a metal moments that are too large, or that the real one lacks, and can choose the wrong order."], "caution": "The crystal's structure or ground state is in some doubt; see the notes after the results.", "structure": {"cell": {"a": 4.05, "c": 6.165}, "sites": [["Mn", "2g", 0, 0.5, 0.2344], ["Fe", "1a", 0, 0, 0], ["Fe", "1c", 0.5, 0.5, 0.5], ["Ni", "1b", 0.5, 0.5, 0], ["Ir", "1d", 0, 0, 0.5], ["Ga", "2g", 0, 0.5, 0.7698]], "relaxed_in": "r²SCAN", "starting_structure": "a calculated one from the Open Quantum Materials Database"}, "values": {"mean_charges_e": {"Mn": 0.6, "Fe": 0.09, "Ni": -0.53, "Ir": -1.33, "Ga": 0.24}, "charges_of_unlike_sites_e": {"Fe1": -0.12, "Fe2": 0.29}, "mean_basin_volumes_Å3": {"Mn": 10.5, "Fe": 11.7, "Ni": 12.7, "Ir": 19.8, "Ga": 12.1}}, "ground_state": {"method": "r²SCAN", "program": "our DFT code", "energy_above_hull_meV_per_atom": 92, "magnetic_order": "antiferromagnetic"}, "notes_on_the_results": {"notes": ["The remaining notes are on the crystal's structure and ground state.", "In its magnetic order, a distortion strains the crystal by up to 0.4% and shifts atoms by up to 0.03 Å, which is averaged out in the structure that is given."]}, "run_times": {"this_property": ["Our DFT code, r²SCAN single point with Bader charges (16 atoms, 432 k-points, spin-polarised): 72 s on 16 vCPUs (AMD EPYC)."]}}